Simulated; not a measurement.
{"series": "Crystals of MBr4", "what_changes": "the metal M, or the crystal's form", "about": "These values are gathered from the members' own records, and the series may have further members that aren't given here. A pair of members is compared in the methods that have both. The methods disagree on it if two put it in opposite orders, each by more than any stated margin, and it's otherwise too close to tell if one is within that margin. Signs are counted likewise. A percentage is null where the mean size is within the margin. Agreement between methods doesn't show that they're right.", "quantities": [{"quantity": "the static energy of sublimation, in kJ/mol", "methods_and_checks": ["Plane-wave PAW DFT in VASP 6.6.1, at 520 eV, without spin–orbit coupling. rev-vdW-DF2 relaxed the crystal, with its cell and in its starting symmetry unless a mode at Γ proved clearly unstable, and the free molecule. r²SCAN-D4, r²SCAN+rVV10 and, in all but the dearest crystals, PBE0-D4 are single points on those structures. The compound is taken to stay this crystal and to evaporate whole: melting, other crystal forms, the loss of a ligand and decomposition weren't calculated, so a value doesn't show that it can be sublimed. In a check against measurements, rev-vdW-DF2 met our marks for enthalpies and temperatures, but missed our mark for changes between like compounds. They're mostly halides, carbonyls, cyclopentadienyls and β-diketonates, with no amide or alkoxide. Some vibrations, single points and gases' shapes were redone after its first scores. On 69 measured crystals the enthalpy's mean error was 13% in rev-vdW-DF2, 13% in r²SCAN-D4, 19% in r²SCAN+rVV10 and 11% in PBE0-D4, with biases of +8%, +3%, +17% and +3%. Part of that is the measurements', as two of one compound differ by 13% on average, in the 39 that have several. In rev-vdW-DF2 the change between 92 like pairs was off by 14 kJ/mol (81% of its mean size), with the right sign in 40 of the 53 changes of 10 kJ/mol or more. On 29, the kelvins at which a measured pressure is reached were off by 8%, 12%, 8% and 12%, in that order of methods, and the pressures by a mean 1.0, 1.6, 1.0 and 1.7 powers of ten. For the 16 metal-organics, hypothetical packings included, log10 of the calculated pressure over the measured one averaged +1.2, +1.9, +0.1 and +2.4, and 9 M(acac)3's entropies of sublimation were 12 to 20% too high, which r²SCAN+rVV10's high enthalpies offset. Hypothetical packings were off by 24% in 25 enthalpies and 15% in 6 temperatures, in rev-vdW-DF2. The worst temperature, ZrBr4's, was off by -44%."], "members": [{"member": "TiBr4 in Pa-3, COD 1535632", "note": "A second DFT program, our DFT code, repeated 44 early crystals' static energies on the same structures. It differed by a mean 1.5% in r²SCAN+rVV10, but was always lower in rev-vdW-DF2: by 4 to 7% for compounds with carbon, and by up to 18% for halides.", "rev-vdW-DF2": 63.9, "r²SCAN-D4": 55.0, "r²SCAN+rVV10": 62.9, "PBE0-D4": 72.5}, {"member": "ZrBr4 in Pa-3, hypothetical, packed as its analogue in COD 1535632", "note": "Zr is larger than Ti, and has few and small ligands here, so the real compound may well form bridges, and be far less volatile. A second DFT program, our DFT code, repeated 44 early crystals' static energies on the same structures. It differed by a mean 1.5% in r²SCAN+rVV10, but was always lower in rev-vdW-DF2: by 4 to 7% for compounds with carbon, and by up to 18% for halides.", "rev-vdW-DF2": 62.9, "r²SCAN-D4": 52.8, "r²SCAN+rVV10": 62.5, "PBE0-D4": 71.4}, {"member": "SnBr4 in P2_1/c, COD 2310751", "note": "A second DFT program, our DFT code, repeated 44 early crystals' static energies on the same structures. It differed by a mean 1.5% in r²SCAN+rVV10, but was always lower in rev-vdW-DF2: by 4 to 7% for compounds with carbon, and by up to 18% for halides.", "rev-vdW-DF2": 67.2, "r²SCAN-D4": 56.2, "r²SCAN+rVV10": 65.3, "PBE0-D4": 75.0}, {"member": "HfBr4 in Pa-3, hypothetical, packed as its analogue in COD 1535632", "note": "Hf is larger than Ti, and has few and small ligands here, so the real compound may well form bridges, and be far less volatile. A second DFT program, our DFT code, repeated 44 early crystals' static energies on the same structures. It differed by a mean 1.5% in r²SCAN+rVV10, but was always lower in rev-vdW-DF2: by 4 to 7% for compounds with carbon, and by up to 18% for halides.", "rev-vdW-DF2": 62.8, "r²SCAN-D4": 50.0, "r²SCAN+rVV10": 61.9, "PBE0-D4": 67.4}], "agreement": {"margin": 2.0, "all methods": {"on_each_member's_sign": {"agree": 4, "disagree": 0}, "on_each_pair's_order": {"agree": 2, "disagree": 0, "too_close_to_tell": 4}}, "r²SCAN-D4 against rev-vdW-DF2": {"on_each_member's_sign": {"agree": 4, "disagree": 0}, "on_each_pair's_order": {"agree": 2, "disagree": 0, "too_close_to_tell": 4}, "mean_difference": -10.7, "mean_absolute_difference_as_percent_of_the_mean_size": 16.7, "mean_absolute_difference_in_changes_between_members_as_percent_of_their_mean_size": 88.7}, "r²SCAN+rVV10 against rev-vdW-DF2": {"on_each_member's_sign": {"agree": 4, "disagree": 0}, "on_each_pair's_order": {"agree": 3, "disagree": 0, "too_close_to_tell": 3}, "mean_difference": -1.05, "mean_absolute_difference_as_percent_of_the_mean_size": 1.6, "mean_absolute_difference_in_changes_between_members_as_percent_of_their_mean_size": 32.4}, "PBE0-D4 against rev-vdW-DF2": {"on_each_member's_sign": {"agree": 4, "disagree": 0}, "on_each_pair's_order": {"agree": 3, "disagree": 0, "too_close_to_tell": 3}, "mean_difference": 7.38, "mean_absolute_difference_as_percent_of_the_mean_size": 11.5, "mean_absolute_difference_in_changes_between_members_as_percent_of_their_mean_size": 89.4}}}, {"quantity": "the temperature at which the crystal's vapour pressure is 133 Pa, in K", "methods_and_checks": ["Plane-wave PAW DFT in VASP 6.6.1, at 520 eV, without spin–orbit coupling. rev-vdW-DF2 relaxed the crystal, with its cell and in its starting symmetry unless a mode at Γ proved clearly unstable, and the free molecule. r²SCAN-D4, r²SCAN+rVV10 and, in all but the dearest crystals, PBE0-D4 are single points on those structures. The compound is taken to stay this crystal and to evaporate whole: melting, other crystal forms, the loss of a ligand and decomposition weren't calculated, so a value doesn't show that it can be sublimed. Every method shares rev-vdW-DF2's harmonic vibrations. The crystal has no thermal expansion or disorder, which overstates the entropy of sublimation and the pressure. The gas is ideal, with one conformer and any mirror image. Above its melting point the real pressure is the liquid's, which is lower. In a check against measurements, rev-vdW-DF2 met our marks for enthalpies and temperatures, but missed our mark for changes between like compounds. They're mostly halides, carbonyls, cyclopentadienyls and β-diketonates, with no amide or alkoxide. Some vibrations, single points and gases' shapes were redone after its first scores. On 69 measured crystals the enthalpy's mean error was 13% in rev-vdW-DF2, 13% in r²SCAN-D4, 19% in r²SCAN+rVV10 and 11% in PBE0-D4, with biases of +8%, +3%, +17% and +3%. Part of that is the measurements', as two of one compound differ by 13% on average, in the 39 that have several. In rev-vdW-DF2 the change between 92 like pairs was off by 14 kJ/mol (81% of its mean size), with the right sign in 40 of the 53 changes of 10 kJ/mol or more. On 29, the kelvins at which a measured pressure is reached were off by 8%, 12%, 8% and 12%, in that order of methods, and the pressures by a mean 1.0, 1.6, 1.0 and 1.7 powers of ten. For the 16 metal-organics, hypothetical packings included, log10 of the calculated pressure over the measured one averaged +1.2, +1.9, +0.1 and +2.4, and 9 M(acac)3's entropies of sublimation were 12 to 20% too high, which r²SCAN+rVV10's high enthalpies offset. Hypothetical packings were off by 24% in 25 enthalpies and 15% in 6 temperatures, in rev-vdW-DF2. The worst temperature, ZrBr4's, was off by -44%."], "members": [{"member": "TiBr4 in Pa-3, COD 1535632", "note": "A second DFT program, our DFT code, repeated 44 early crystals' static energies on the same structures. It differed by a mean 1.5% in r²SCAN+rVV10, but was always lower in rev-vdW-DF2: by 4 to 7% for compounds with carbon, and by up to 18% for halides.", "rev-vdW-DF2": 274.0, "r²SCAN-D4": 233.0, "r²SCAN+rVV10": 269.0, "PBE0-D4": 313.0}, {"member": "ZrBr4 in Pa-3, hypothetical, packed as its analogue in COD 1535632", "note": "Zr is larger than Ti, and has few and small ligands here, so the real compound may well form bridges, and be far less volatile. A second DFT program, our DFT code, repeated 44 early crystals' static energies on the same structures. It differed by a mean 1.5% in r²SCAN+rVV10, but was always lower in rev-vdW-DF2: by 4 to 7% for compounds with carbon, and by up to 18% for halides.", "rev-vdW-DF2": 269.0, "r²SCAN-D4": 223.0, "r²SCAN+rVV10": 267.0, "PBE0-D4": 309.0}, {"member": "SnBr4 in P2_1/c, COD 2310751", "note": "A second DFT program, our DFT code, repeated 44 early crystals' static energies on the same structures. It differed by a mean 1.5% in r²SCAN+rVV10, but was always lower in rev-vdW-DF2: by 4 to 7% for compounds with carbon, and by up to 18% for halides.", "rev-vdW-DF2": 289.0, "r²SCAN-D4": 238.0, "r²SCAN+rVV10": 280.0, "PBE0-D4": 325.0}, {"member": "HfBr4 in Pa-3, hypothetical, packed as its analogue in COD 1535632", "note": "Hf is larger than Ti, and has few and small ligands here, so the real compound may well form bridges, and be far less volatile. A second DFT program, our DFT code, repeated 44 early crystals' static energies on the same structures. It differed by a mean 1.5% in r²SCAN+rVV10, but was always lower in rev-vdW-DF2: by 4 to 7% for compounds with carbon, and by up to 18% for halides.", "rev-vdW-DF2": 268.0, "r²SCAN-D4": 210.0, "r²SCAN+rVV10": 264.0, "PBE0-D4": 289.0}], "agreement": {"margin": 5.0, "all methods": {"on_each_member's_sign": {"agree": 4, "disagree": 0}, "on_each_pair's_order": {"agree": 2, "disagree": 0, "too_close_to_tell": 4}}, "r²SCAN-D4 against rev-vdW-DF2": {"on_each_member's_sign": {"agree": 4, "disagree": 0}, "on_each_pair's_order": {"agree": 3, "disagree": 0, "too_close_to_tell": 3}, "mean_difference": -49.0, "mean_absolute_difference_as_percent_of_the_mean_size": 17.8, "mean_absolute_difference_in_changes_between_members_as_percent_of_their_mean_size": 82.4}, "r²SCAN+rVV10 against rev-vdW-DF2": {"on_each_member's_sign": {"agree": 4, "disagree": 0}, "on_each_pair's_order": {"agree": 3, "disagree": 0, "too_close_to_tell": 3}, "mean_difference": -5.0, "mean_absolute_difference_as_percent_of_the_mean_size": 1.8, "mean_absolute_difference_in_changes_between_members_as_percent_of_their_mean_size": 32.4}, "PBE0-D4 against rev-vdW-DF2": {"on_each_member's_sign": {"agree": 4, "disagree": 0}, "on_each_pair's_order": {"agree": 4, "disagree": 0, "too_close_to_tell": 2}, "mean_difference": 34.0, "mean_absolute_difference_as_percent_of_the_mean_size": 12.4, "mean_absolute_difference_in_changes_between_members_as_percent_of_their_mean_size": 88.2}}}]}